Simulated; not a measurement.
{"formula": "HfN", "space_group": "Fm-3m", "property": "dilute substitutional solute", "of": {"solute": "Fe"}, "method": {"name": "r²SCAN supercell, relaxed in a fixed cell and corrected for its strain", "program": "dft", "known_error": "In pure non-magnetic metals, plain r²SCAN missed 22 measured heats of solution by 0.13 eV on average and up to 0.5, 32 changes of volume by 0.6 Å³ and up to 3.8, with transition metals' the worst, and 18 bindings with a vacancy by 0.07 eV and up to 0.2, and all three heats at saturation were 0.3 to 0.7 eV too high; no compound was checked."}, "notes": ["One atom of Fe took the place of one of Hf or N in a supercell of 54 atoms that repeats every 9.6 Å, and the atoms were relaxed in the fixed cell. Each of two unlike sites was calculated.", "No site between the atoms was calculated. Each relaxation kept its starting symmetry, so a lower form with less would have been missed. Zero-point motion and the entropy of vibrations are left out.", "The values leave out spin–orbit coupling.", "The remaining notes are on the crystal's structure and ground state.", "A real form can lie above another if it is made at high pressure or temperature. DFT can also misrank two forms, as r²SCAN puts rutile above anatase, and hcp Co above bcc."], "caution": "The crystal's structure or ground state is in some doubt; see the notes after the results.", "structure": {"cell": {"a": 4.525}, "sites": [["Hf", "4a", 0, 0, 0], ["N", "4b", 0.5, 0.5, 0.5]], "relaxed_in": "r²SCAN", "starting_structure": "a measured one from the Crystallography Open Database"}, "values": {"replaces": "Hf", "heat_of_solution_from_its_element_eV": 1.72, "chemical_potential_of_the_replaced_atom_for_that_heat_from_its_element_eV": -1.16, "heat_of_solution_at_saturation_eV": 1.72, "change_of_volume_Å3_per_solute_atom": -2.3, "solute_moment_μB": 3.1}, "ground_state": {"method": "r²SCAN", "program": "dft", "energy_above_hull_meV_per_atom": 39, "magnetic_order": "none"}, "notes_on_the_results": {"notes": ["Its heat of solution on Hf is 1.72 eV, counted from ferromagnetic bcc Fe (space group Im-3m). That is for the growth of the host that favours the solute most, with a chemical potential, counted from the element at 0 K, of −1.16 eV for Hf, in equilibrium with solid Hf₁₁N₁₂ from OQMD. It would be 3.02 eV on N, in the growth that favours each. So those differences aren't site preferences. In a growth in which the host is poorest in Hf, the Fe prefers the site of Hf to that of N by 1.93 eV. In a growth in which the host is poorest in N, the Fe prefers the site of Hf to that of N by 0.67 eV. None of the compounds of Fe that were calculated would form first in that growth, so the heat at saturation is the same. The higher that is, the less dissolves. r²SCAN puts the magnetic metal Fe too low in energy beside many of its compounds, so a heat that is counted from it may be some tenths of an eV too high, above all where the solute loses its moment.", "Relaxing moves the nearest atoms: 6 N by 0.04 Å outwards on average. By the cell's stress and the host's bulk modulus, each atom of Fe would shrink the crystal by 2.3 Å³, or 19% of a mean atom's volume. The Fe has a moment of 3.06 μB. A real solute's may fluctuate or be screened, which this calculation can't show, and its size and heat depend on it. The cell has a net moment of 3.03 μB, along the solute's.", "The remaining notes are on the crystal's structure and ground state.", "The crystal lies 39 meV per atom above another structure of this formula, one from OQMD in space group P6_3/mmc."]}, "run_times": {"this_property": ["Choice of a supercell: 3 s on 16 vCPUs (AMD EPYC).", "r²SCAN single point, 3 runs (2 atoms, 18×18×18 k-mesh): 5 to 7 s each on 4 vCPUs (AMD EPYC), summing to 17 s.", "r²SCAN single point, 4 runs (54 atoms): from 20 s (3×3×3 k-mesh, spin-polarised) to 68 s (6×6×6 k-mesh, spin-polarised) on 16 vCPUs (AMD EPYC), summing to 2.5 min.", "r²SCAN relaxation in a fixed cell, 7 runs (54 atoms, 3×3×3 k-mesh): from 12 s (4 steps) to 41 s (spin-polarised, 6 steps) on 16 vCPUs (AMD EPYC), summing to 3.2 min.", "Together these used 94 vCPU-minutes.", "Its runs, timed or not, include those on the perfect crystal, but not any shared ones behind its elements' energies and its competing phases."]}}